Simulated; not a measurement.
{"property": "adsorption energy", "adsorbate": "NH2", "adsorbate_name": "amino radical", "adsorbate_formula": "H2N", "surface": "TiN(111), with a full layer of F in the places of the next N", "series": ["Adsorption of NHx on TiN(111), with a full layer of F in the places of the next N, changing the number of H", "Adsorption of the radicals CH3, NH2, OH and F on TiN(111), with a full layer of F in the places of the next N, changing the element", "Adsorption of NH2 on TiN(111), changing how the surface is ended"], "definition": "The energy of the slab with one adsorbate, less those of the relaxed clean slab and the free adsorbate, so that a negative one means binding. It has no zero-point, thermal or spin–orbit term.", "method": "Plane-wave PAW DFT, with a dipole correction and Gaussian smearing of 0.2 eV, extrapolated to none. r²SCAN+rVV10 relaxed the slabs at a cutoff of 570 eV with a shifted 2×2 mesh, and their energies are single points with a shifted 3×3 mesh. rev-vdW-DF2, vdW-DF2 and RPBE each relaxed the lowest structure and its references again, with no search of its own (so a looser form may be lower in it) and with the slab scaled to its own lattice, at 510 eV (570 for vdW-DF2). The free adsorbate is in a box, at Γ with 0.01 eV of smearing. The DFT code's cutoffs are the middle of a smooth edge, and its single points have its search for lower electronic states. The slab's runs have no spin, and that with the adsorbate was tested for a magnetic state.", "slab": "The slab was cut from the bulk crystal, with 7 atomic layers, of which 4 are Ti. The lowest 3 are held at the bulk's places. A held layer of O covers its back. Its cell has 48 Ti, 36 N, 12 F and 12 O, and one adsorbate on one side, which is 1.08 per nm².", "search": "The learned potential PET-MAD with D3 and another learned potential proposed poses from 208 starts and 24 further moves. DFT took a few steps in 10 trials, and went on to relax 4. The search was for the whole molecule, and didn't look for its reactions, whose products may lie much lower. Starts were put in contact, so a barrier may lie between the gas and a structure here.", "known_errors": "This sort of face wasn't checked against measurements. On others r²SCAN+rVV10 mostly bound small adsorbates too strongly, with mean errors of 23% for atoms, radicals and CO on bare metals, 31% for other molecules there and 41% on bare conducting compounds. Against the RPA on its own structures, on Cu, Ru, Mo and TiN, r²SCAN+rVV10 bound molecules more strongly by 0.42 eV on average (44%, in 38 cases), and atoms and radicals by 0.45 eV (12%, in 17). rev-vdW-DF2 did so by 21% and 13%. In 70 random cases, two searches that were at least as thorough as this one differed by over 0.05 eV in five (by up to 1.2 eV, or about 50%), and in a sixth only one of them found a minimum with the molecule whole. So a lower structure is missed in a few per cent or more. In 25 cases, 1.3 to 2 times the area moved the energy by 0.02 eV on average (1%), and 0.19 at most. On ten metallic faces two more held layers moved CO's and O's energies by 0.06 eV on average (2%), and by 0.13 at most.", "notes": ["The full, ordered layer is an idealised ending."], "adsorption_energy_eV": {"r²SCAN+rVV10": -2.08, "rev-vdW-DF2": -1.9, "vdW-DF2": -1.61, "RPBE": -1.18}, "agreement": "The 4 functionals agree on the sign. They span 0.90 eV, or 43% of r²SCAN+rVV10's value.", "in_r²SCAN+rVV10": {"geometry": {"about": "A bond here is a distance within 0.4 Å of the sum of two covalent radii, or 0.3 Å with H.", "binding": "Its N is bonded to 3 Ti of the surface, in a hollow with no atom of the next layer beneath it. Within the slab 6 Ti–F bonds opened and 4 Ti–F bonds formed.", "bonds_to_the_surface": {"adsorbate N (which had bonds to 2 H) to surface Ti (which had 3 F and 3 N among its neighbours)": {"ang": [2.15, 2.18, 2.3], "bond_index_ICOBI": [0.45, 0.41, 0.23]}}, "height_of_its_lowest_N_over_the_outermost_F_ang": 0.23, "its_most_changed_bonds_free_and_adsorbed_ang": {"N–H": [[1.026, 1.021], [1.026, 1.024]]}, "angles_free_and_adsorbed_deg": {"at its bonded N": [[102.8], [101.6]]}, "largest_move_in_the_slab_but_for_H_ang": {"F": 2.92}, "shortest_distance_to_its_periodic_images_ang": 8.78}, "parts_of_the_energy_eV": {"straining_the_slab": 2.49, "straining_the_adsorbate": 0.01, "joining_the_two_in_those_shapes": -4.58}, "rVV10's_term_within_the_whole_eV": -0.19, "bader_charges_e": {"net_on_the_adsorbate's_atoms": -0.62, "at_its_closest_bonds_before_and_after": {"adsorbate N (which had bonds to 2 H)": [-0.67, -1.44], "surface Ti (which had 3 F and 3 N among its neighbours)": [1.78, 1.75]}}, "dipole_of_the_free_adsorbate_debye": 1.77, "work_function_clean_and_covered_eV": [4.33, 4.32], "d_band_centre_of_the_clean_site_from_the_fermi_level_eV": {"Ti": 0.68}, "moments_muB": {"free_adsorbate": 1.0, "clean_slab": 0.0, "slab_with_the_adsorbate": 0.0, "of_which_on_the_adsorbate_by_hirshfeld": 0.0}, "vibrations": {"about": "Harmonic and unscaled. The slab is fixed but for atoms bonded to the adsorbate (unless 6.5 or more times as heavy as their partner), so some modes are partly the slab's. The zero-point change is with all of it fixed. The adsorbed list has only modes with over 12% of their kinetic energy on the adsorbate. Modes against the surface are rough, and those under 100 cm⁻¹ aren't listed.", "free_per_cm": [3455, 3361, 1531], "adsorbed_per_cm": [3450, 3388, 1586, 700, 540, 504, 422, 312, 289, 278, 268, 240, 218, 193, 177], "change_of_zero_point_energy_on_adsorption_eV": 0.16}, "other_relaxed_structures": [{"binding": "Its N is bonded to 2 Ti of the surface. Within the slab 2 Ti–F bonds opened and 1 Ti–F bond formed.", "closest_bonds": ["adsorbate N (which had bonds to 2 H) to surface Ti (which had 3 F and 3 N among its neighbours), 2.06 Å", "adsorbate N (which had bonds to 2 H) to surface Ti (which had 3 F and 3 N among its neighbours), 2.14 Å"], "energy_from_the_same_zero_eV": -2.07}, {"binding": "Its N is bonded to 3 Ti of the surface, in a hollow with no atom of the next layer beneath it. Within the slab 4 Ti–F bonds opened and 2 Ti–F bonds formed.", "closest_bonds": ["adsorbate N (which had bonds to 2 H) to surface Ti (which had 3 F and 3 N among its neighbours), 2.18 Å", "adsorbate N (which had bonds to 2 H) to surface Ti (which had 3 F and 3 N among its neighbours), 2.18 Å"], "energy_from_the_same_zero_eV": -2.04}], "structure": {"about": "In Å, from the slab's nearest atom, with z along the outward normal.", "cell_ang": [[10.347, 0.0, 0.0], [-5.174, 8.961, 0.0], [0.0, 0.0, 26.0]], "adsorbate": ["N 1.57 -0.09 1.48", "H 1.90 0.64 2.12", "H 1.27 -0.81 2.13"], "nearest_atoms_of_the_slab": ["Ti 0.00 0.00 0.00", "Ti 2.43 -1.43 -0.01", "F 2.43 2.74 1.48", "Ti 2.44 1.45 0.00", "F 1.43 -2.94 1.18", "F -0.99 -1.49 1.17", "F 4.37 1.37 1.15", "F 4.26 -1.46 1.13", "F -1.02 1.49 1.17", "N 0.74 -1.51 -1.15", "N 3.36 -0.01 -1.12", "N 0.73 1.48 -1.16", "Ti -0.16 -2.99 -0.09", "Ti -0.14 2.94 -0.08", "F 0.56 4.12 1.34", "Ti 1.59 -0.02 -2.37", "F 3.62 -3.86 1.50", "Ti 2.51 -4.47 0.01"]}}, "as_the_other_functionals_relaxed_it": {"rev-vdW-DF2": {"lattice_longer_by_percent": 0.1, "bond_from_its_N_to_Ti_ang": 2.16}, "vdW-DF2": {"lattice_longer_by_percent": 2.5, "bond_from_its_N_to_Ti_ang": 2.19}, "RPBE": {"lattice_longer_by_percent": 1.2, "bond_from_its_N_to_Ti_ang": 2.18}}, "orbital_levels_from_the_vacuum_eV": {"about": "An empty level within 1.2 eV of the vacuum is left out.", "r²SCAN+rVV10": {"free_adsorbate": {"highest_filled": -7.51, "lowest_empty": -3.56}}}, "runs_below": "They are those on the slab with its adsorbate, and any that ran out of memory. The references' had like inputs, and are left out with their warnings. The first steps were stopped after six on purpose, which the DFT code can call a failure.", "run_times": ["relaxations with a learned potential, and not DFT (111 atoms): 19 s on one shared H100.", "search for poses with the learned potential PET-MAD-S 1.6.0 and D3 (111 atoms): 400 s on 16 vCPUs (Intel Xeon).", "r²SCAN+rVV10 first steps from several poses in the DFT code, 3 runs (111 atoms): 467 to 3,141 s each on 8 vCPUs (AMD EPYC, Intel Xeon).", "r²SCAN+rVV10 relaxation (111 atoms): 105 s on 8 vCPUs (Intel Xeon).", "r²SCAN+rVV10 forces at displaced structures, for vibrations, in the DFT code (111 atoms): 1,485 s on 8 vCPUs (AMD EPYC).", "r²SCAN+rVV10 single point (111 atoms): 1,125 s on 16 vCPUs (AMD EPYC).", "r²SCAN+rVV10 single point, 2 runs (111 atoms): 301 to 684 s each on 8 vCPUs (AMD EPYC, Intel Xeon).", "rev-vdW-DF2 relaxation (111 atoms): 210 s on 8 vCPUs (Intel Xeon).", "rev-vdW-DF2 single point (111 atoms): 161 s on 8 vCPUs (Intel Xeon).", "vdW-DF2 relaxation (111 atoms): 163 s on 8 vCPUs (Intel Xeon).", "vdW-DF2 single point (111 atoms): 341 s on 8 vCPUs (Intel Xeon).", "RPBE relaxation (111 atoms): 115 s on 8 vCPUs (Intel Xeon).", "RPBE single point (111 atoms): 117 s on 8 vCPUs (AMD EPYC)."]}